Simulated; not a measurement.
{"formula": "NbRhSn", "space_group": "F-43m", "property": "Raman spectrum", "method": {"name": "harmonic modes at Γ, from force constants, Born charges and Raman tensors by perturbation theory in r²SCAN, with Placzek's formula for a powder's areas at 532 nm and 300 K, off resonance", "program": "The DFT code, with our own scripts for the modes, their symmetries and their areas", "known_error": "In our tests on 40 insulators, half of 110 measured Raman lines were met within 1.4%, and nine in ten within 7%; the line of largest area was the one that is measured strongest in 8 of 10 crystals (whose spectra we took from memory), and no efficiency was set against a measured one."}, "notes": ["Strongest means of largest area. Widths aren't calculated, and a narrow line may stand taller.", "Stability away from Γ wasn't calculated.", "The values leave out spin–orbit coupling.", "The remaining notes are on the crystal's structure and ground state.", "In an intermetallic compound, boride, carbide or silicide of a transition metal, the gap in r²SCAN can be too wide as well as too narrow."], "caution": "Some of these results are doubtful; see the notes after them.", "structure": {"cell": {"a": 6.165}, "sites": [["Nb", "4a", 0, 0, 0], ["Rh", "4c", 0.25, 0.25, 0.25], ["Sn", "4b", 0.5, 0.5, 0.5]], "relaxed_in": "r²SCAN", "starting_structure": "a calculated one from the Open Quantum Materials Database"}, "values": {"lines_allowed_by_symmetry": 2, "strongest_line_cm-1": 187, "strongest_line_percent_of_area": 83, "strongest_line_efficiency_1e-9_per_cm_per_sr": 18000, "total_efficiency_1e-9_per_cm_per_sr": 22000, "lines": [{"frequency_cm-1": 187, "symmetry": "T2", "area_percent_of_strongest": 100, "kinetic_energy_and_motion": "Nb 52%, Sn 48%"}, {"frequency_cm-1": 221, "symmetry": "T2", "area_percent_of_strongest": 21, "kinetic_energy_and_motion": "Rh 67%, Nb 19%"}], "optical_modes_by_where_symmetry_allows_them": {"Raman and infrared": "2T2"}, "mean_electronic_permittivity": 21.77}, "ground_state": {"method": "r²SCAN", "program": "dft", "energy_above_hull_meV_per_atom": 0, "magnetic_order": "none"}, "notes_on_the_results": {"notes": ["With a least direct gap of only 1.16 eV in r²SCAN, the Raman strengths are rough, and in our test a gap of 1.2 eV gave ZnO the wrong strongest line. They grow fast as a gap narrows, so any error in the gap shows in them, and a laser of 2.33 eV that is near the real gap, or above it, gives other strengths, by resonance.", "Polar modes are given at their transverse frequencies, with only the Raman area that is scattered within about 15 cm⁻¹ of those. Their longitudinal and oblique waves scatter at other frequencies, up to 263 cm⁻¹, and are left out of the lines, the total and the shares.", "The remaining notes are on the crystal's structure and ground state.", "Learned potentials relaxed some other structures of this formula and put them higher, and DFT didn't calculate them, so one may still be lower."]}, "run_times": {"this_property": ["r²SCAN DFPT Γ-point phonons, permittivity and Born charges with their ground state (3 atoms, 7×7×7 k-mesh, further k-points of its own for the field's response): 27 s on 4 vCPUs (Intel Xeon).", "r²SCAN DFPT Raman tensors and χ⁽²⁾ with their ground state (3 atoms, 6×6×6 k-mesh, 10×10×10 k-mesh for the density and further k-points of its own for the field's response): 25 s on 16 vCPUs (AMD EPYC).", "Together these used 8.5 vCPU-minutes."]}}